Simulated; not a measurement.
{"formula": "SrGa2S4", "space_group": "Cccm", "property": "band gap", "method": {"name": "HSE06, without phonons or spin–orbit coupling, but for the values that name the coupling", "program": "dft", "known_error": "In our tests on 150 semiconductors to which it gave 1 to 4 eV, HSE06 missed the measured gap by 0.3 eV on average, and was up to about 1 eV too narrow in ionic ones."}, "notes": ["Coordinates of k are in the reciprocal axes of the conventional cell.", "The remaining notes are on the crystal's structure and ground state.", "A real form can lie above another if it is made at high pressure or temperature. DFT can also misrank two forms, as r²SCAN puts rutile above anatase, and hcp Co above bcc."], "caution": "The crystal's structure or ground state is in some doubt; see the notes after the results.", "values": {"band_gap_eV": 3.86, "gap_type": "indirect", "valence_top_at": "zone-boundary point k = (0, 0, 0.5)", "conduction_bottom_at": "zone-boundary point k = (0, 1, 0)", "least_direct_gap_eV": 3.94, "least_direct_gap_at": "zone-boundary point k = (0, 1, 0)", "band_gap_with_spin_orbit_eV": 3.86}, "measured": ["Measured on SrGa2S4 (orthorhombic, Fddd): band gap 4.4 eV."], "structure": {"cell": {"a": 6.022, "b": 10.508, "c": 10.566}, "sites": [["Sr", "4a", 0, 0, 0.25], ["Ga", "8l", 0.0012, 0.2631, 0], ["S", "8k", 0.25, 0.25, 0.1636], ["S", "8l", 0.2317, 0.9133, 0]], "relaxed_in": "r²SCAN", "starting_structure": "a calculated one from the Materials Project"}, "ground_state": {"method": "r²SCAN", "program": "dft", "energy_above_hull_meV_per_atom": 14, "band_gap_eV": 3.14, "magnetic_order": "none"}, "notes_on_the_results": {"notes": ["Spin–orbit coupling doesn't change the gap in r²SCAN on this structure, and so is taken not to change HSE06's.", "The remaining notes are on the crystal's structure and ground state.", "The crystal lies 14 meV per atom above another structure of this formula, one from the Materials Project in space group Fddd."]}, "run_times": {"this_property": ["HSE06 single point with band energies (14 atoms, 18 k-points, bands at 2 k-points): 45 s on 16 vCPUs (AMD EPYC).", "r²SCAN+SOC single point with band energies (14 atoms, 32 k-points, with a search for the band edges over many further k-points): 3.5 min on 16 vCPUs (AMD EPYC).", "Together these used 68 vCPU-minutes.", "Of these, the runs added for a study of the band edges with spin–orbit coupling (methods run: r²SCAN+SOC) used 56 vCPU-minutes.", "A calculation may also rest on runs that weren't added for it."]}}